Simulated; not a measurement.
{"formula": "KGaSnSe4", "space_group": "I222", "property": "an insulator's gap by self-consistent GW, the same whatever the starting functional", "method": {"name": "QSGW, starting from the crystal as relaxed in r²SCAN+rVV10", "program": "VASP 6.6.1; our DFT code", "as_run": ["QSGW, by VASP on top of our DFT code's G₀W₀, on the structure that r²SCAN+rVV10 relaxed in our DFT code, without spin–orbit coupling or phonons. Starting from HSE06, the levels and orbitals are iterated in both G and the screening."], "by_quantity": ["band gap, least direct gap: QSGW"], "in_general": "Quasiparticle self-consistent GW iterates the levels and orbitals until they reproduce themselves, so it doesn't depend on the starting functional. Its screening lacks the attraction between electrons and holes and is too weak, so its gaps were 0.55 eV wider than measured ones on average over 154 crystals (Großmann and colleagues, 2025). Spin–orbit coupling and phonons, which both narrow gaps, are left out. Our DFT code calculates the first step and VASP the further cycles. Our own scripts extrapolate the first step in plane waves and k-points, add the cycles' change, corrected for their coarse mesh, and interpolate onto denser bands.", "caveats": ["The real crystal is tetragonal, of the TlSe type, with Ga and Sn mixed on one site and half its K sites empty. This is an ordered model of it, in I222."]}, "notes": ["QSGW, by VASP on top of our DFT code's G₀W₀, on the structure that r²SCAN+rVV10 relaxed in our DFT code, without spin–orbit coupling or phonons. Starting from HSE06, the levels and orbitals are iterated in both G and the screening."], "structure": {"cell": {"a": 6.434, "b": 8.118, "c": 8.126}, "sites": [["K", "2a", 0, 0, 0], ["Ga", "2c", 0, 0, 0.5], ["Sn", "2d", 0, 0.5, 0], ["Se", "8k", 0.2368, 0.1676, 0.662]], "relaxed_in": "r²SCAN+rVV10", "starting_structure": "a guess, made by ordering the partly filled sites of an entry of the Crystallography Open Database"}, "values": {"band_gap_by_QSGW_in_eV": 3.82, "least_direct_gap_by_QSGW_in_eV": 3.88}, "notes_on_the_results": {"notes": ["Band gap by QSGW: 3.82 eV, indirect, from a point near k = (0, 0.25, 0.25) to the zone-boundary point k = (0, 0, 1). The least direct gap is 3.88 eV, at the zone-boundary point k = (0, 0, 1). In r²SCAN+rVV10 the valence-band top lies elsewhere, at the zone-boundary point k = (0, 0, 1). Here k is in the reciprocal axes of the conventional cell.", "Between the two edge states HSE06 gives a gap of 2.62 eV, one step of GW from it gives 3.48 and QSGW gives 3.82.", "Spin–orbit coupling changes r²SCAN's gap by under 0.02 eV, which isn't included."], "on_the_method": {"caveats": ["The numerical error is about ±0.13 eV, its largest part from the first step's extrapolations."], "uncertainty_of_the_calculation": {"band gap": "0.13 eV"}}}, "run_times": {"this_calculation": ["Our DFT code, G₀W₀@HSE06 quasiparticle energies with their ground state (7 atoms, 16 k-points, 532 bands, 100 eV screening cutoff): 62 s on 4 vCPUs (AMD EPYC).", "Our DFT code, G₀W₀@HSE06 quasiparticle energies with their ground state (7 atoms, 3×3×3 k-mesh, 532 bands, 100 eV screening cutoff): 36 s on 16 vCPUs (AMD EPYC).", "Our DFT code, G₀W₀@r²SCAN quasiparticle energies with their ground state, 3 runs (7 atoms, 4 k-points): from 8 s (532 bands, 100 eV screening cutoff) to 28 s (1,079 bands, 165 eV screening cutoff) on 4 vCPUs (AMD EPYC), summing to 53 s.", "Our DFT code, G₀W₀@r²SCAN quasiparticle energies with their ground state (7 atoms, 4 k-points, 2,078 bands, 260 eV screening cutoff): 43 s on 16 vCPUs (Intel Xeon).", "Our DFT code, r²SCAN+rVV10 single point with band energies (7 atoms, 45 k-points, bands at 7 k-points): 6 s on 4 vCPUs (AMD EPYC).", "Our DFT code, r²SCAN single point, 2 runs (7 atoms): 6 s (45 k-points) and 10 s (192 k-points) on 4 vCPUs (AMD EPYC).", "Our DFT code, r²SCAN single point with band energies, 3 runs (7 atoms, 45 k-points): from 4 s (bands at 1 k-point) to 10 s (bands at 51 k-points) on 4 vCPUs (AMD EPYC), summing to 20 s.", "Our DFT code, r²SCAN+SOC single point with band energies (7 atoms, 45 k-points, with a search for the band edges over many further k-points): 28 s on 16 vCPUs (AMD EPYC)."]}}